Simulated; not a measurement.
{"formula": "AlIrCl6", "space_group": "C2", "property": "spin–orbit splittings at the band edges", "method": {"name": "r²SCAN with spin–orbit coupling", "program": "dft", "known_error": "In our tests on 11 semiconductors with no atom heavier than tellurium, r²SCAN's split-off energies were typically 5% under the measured ones (in Carrier and Wei, arXiv:cond-mat/0403409), while its gaps are usually too narrow, and its spin splittings have had only one test against measurement (Sakano et al., arXiv:1205.3005)."}, "notes": ["The bands, and so the gap, were made self-consistent with spin–orbit coupling, with no atom moved.", "Coordinates of k are in the reciprocal axes of the conventional cell.", "The remaining notes are on the crystal's structure and ground state.", "In our tests on compounds of Rh, Ir, Pd, Pt or Au with oxygen or a halogen, the gap in r²SCAN+rVV10 was typically 30 to 50% narrower than HSE06's, which may itself be too wide."], "structure": {"cell": {"a": 5.955, "b": 10.309, "c": 6.052, "beta": 108.43}, "sites": [["Al", "2a", 0, 0, 0], ["Ir", "2a", 0, 0.3332, 0], ["Cl", "4c", 0.2205, 0.1652, 0.2309], ["Cl", "4c", 0.2485, 0.9913, 0.7712], ["Cl", "4c", 0.2476, 0.8436, 0.2292]], "relaxed_in": "r²SCAN+rVV10", "starting_structure": "a calculated one from the Open Quantum Materials Database"}, "values": {"r²SCAN_gap_without_the_coupling_eV": 2.55, "r²SCAN_gap_with_the_coupling_eV": 2.5, "valence_top_at": "near k = (0.03, 1, 0.02)", "conduction_bottom_at": "near k = (0.13, 0.72, 0.4)", "valence_spin_splitting_meV": 8, "valence_spin_splitting_coefficient_α_eV_Å": 0.09, "conduction_spin_splitting_meV": 11}, "ground_state": {"method": "r²SCAN+rVV10", "program": "dft", "energy_above_hull_meV_per_atom": 0, "magnetic_order": "none"}, "notes_on_the_results": {"notes": ["Without the coupling, neither edge is a threefold level that lies clear of the other bands, so no split-off energy is given.", "Spins at the valence edge: the band's two branches lie 7.9 meV apart. The edge lies 0.044 Å⁻¹ from the zone-boundary point k = (0, 1, 0), where time reversal makes them meet, and 2.0 meV higher than the band there. Near that point they part by 2αk, with a linear coefficient α of 0.09 eV Å along [3 0 2] and under 0.05 across it. The spins point towards the point or away from it, in a radial pattern, one way where k lies roughly along [0 0 1] and the other way where it lies across that. Their component along any one axis makes up at most 80% of their squared length, with each direction of k weighted by its splitting squared. But the spin–orbit field that splits the branches keeps less to one axis than the spins do, since they follow it more fully along some axes than along others. The field's share, which is the largest α² over the sum of α² along α's three principal axes, is 70%, and counts as the overall share. Rashba's pattern makes up 10% of the spins' squared length, with the same weights.", "Spins at the conduction edge: the band's two branches lie 11 meV apart. The edge is a valley away from the k-points at which time reversal makes them meet, so it has no linear coefficient."]}, "run_times": {"this_property": ["r²SCAN single point, 2 runs (8 atoms): 8 s (60 k-points) and 20 s (240 k-points) on 4 vCPUs (Intel Xeon).", "r²SCAN single point with band energies, 2 runs (8 atoms, 60 k-points): 13 s (bands at 42 k-points) and 14 s (bands at 114 k-points) on 4 vCPUs (AMD EPYC).", "r²SCAN+SOC single point with band energies (8 atoms, 60 k-points, with a search for the band edges over many further k-points): 20 s on 16 vCPUs (AMD EPYC).", "Together these used 9.0 vCPU-minutes."]}}